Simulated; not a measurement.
{"formula": "LiCe2Ag3S6", "space_group": "C2/m", "property": "effective masses", "method": {"name": "r²SCAN without spin–orbit coupling or phonons, as the bare bands' conductivity masses, averaged over each edge's carriers at 300 K", "program": "The DFT code and BoltzTraP2 26.3.1"}, "notes": ["A carrier's mass is the harmonic mean over directions.", "The distance to the next band is the least at one k-point, among the states within 0.1 eV of the edge.", "A density-of-states mass gives the effective density of states at 300 K, and can lie under the conductivity mass where a band isn't parabolic.", "Values are capped at 50 mₑ. A heavier mass is only rough, and the interpolation's noise can make it far too light.", "Coordinates of k are in the reciprocal axes of the conventional cell.", "The remaining notes are on the crystal's structure and ground state.", "r²SCAN leaves the 4f electron of trivalent Ce at the Fermi level, which can make an insulator a metal. A partly filled 4f shell has several states in r²SCAN, and a calculation can end in one that is up to 0.1 eV per atom above the lowest.", "r²SCAN puts Cu's and Ag's filled d levels too high, so such a compound's gap is typically 0.6 to 1.1 eV too narrow, and can close."], "caution": "Some of these results are doubtful; see the notes after them.", "structure": {"cell": {"a": 16.152, "b": 4.116, "c": 7.677, "beta": 99.6}, "sites": [["Li", "2a", 0, 0, 0], ["Ag", "2c", 0, 0, 0.5], ["Ag", "4i", 0.3312, 0, 0.1664], ["Ce", "4i", 0.3447, 0, 0.6813], ["S", "4i", 0.1674, 0, 0.0895], ["S", "4i", 0.1691, 0, 0.5664], ["S", "4i", 0.4934, 0, 0.2441]], "relaxed_in": "r²SCAN", "starting_structure": "a calculated one from the Alexandria database"}, "values": {"electron_mass_mₑ": 42, "electron_masses_by_direction_mₑ": {"along b": 18, "at 2° from c": "over 50", "at 2° from the normal to the bc plane": "over 50"}, "electron_density_of_states_mass_mₑ": 37, "effective_density_of_conduction_states_at_300_K_per_cm3": 5.6e+21, "conduction_bottom_at": "Γ", "distance_to_the_next_conduction_band_eV": 0.0, "hole_mass_mₑ": 0.95, "hole_masses_by_direction_mₑ": {"along c": 0.41, "along b": 1.5, "normal to the bc plane": 30}, "hole_density_of_states_mass_mₑ": 2.5, "effective_density_of_valence_states_at_300_K_per_cm3": 1e+20, "valence_top_at": "zone-boundary point k = (0.5, 0.5, 0)", "distance_to_the_next_valence_band_eV": 0.18}, "ground_state": {"method": "r²SCAN", "program": "dft", "energy_above_hull_meV_per_atom": 51, "magnetic_order": "none"}, "notes_on_the_results": {"notes": ["The conduction band comes within 0.02 eV of its bottom at the zone-boundary point k = (0.5, 0.5, 0) too.", "Electrons, whose edge lies at Γ: 17.6 mₑ along b, 85 at 2° from c and 290 at 2° from the normal to the bc plane, with a harmonic mean of 41.7. Their band comes within 0.02 eV of that edge at the zone-boundary point k = (0.5, 0.5, 0), where the gap counts as direct. Their density-of-states mass, with all bands and valleys, is 36.6 mₑ. At the edge's own wavevector, the next band lies 0.06 eV higher. Among the states within 0.1 eV of the edge, that vertical distance falls to zero.", "HSE06 puts the conduction bottom near k = (0.13, 0.51, 0.01), so the electrons' masses may differ from these.", "HSE06 puts the valence top near k = (0.13, 0.51, 0.01), so the holes' masses may differ from these.", "The gap of these bands, 0.58 eV, is well under HSE06's with spin–orbit coupling, 1.18, so their edges may be other states than the real ones, or have other shapes.", "The conduction band may be cerium's 4f, which r²SCAN misplaces.", "The remaining notes are on the crystal's structure and ground state.", "Its Ce comes out tetravalent, with no moment, which is doubtful in a compound without N, O, F or Cl: in our tests Ce was trivalent in all 30 such compounds that had a gap and a measured structure, though most of their formulas ask for that. So the real crystal, if it exists, may have moments on Ce, and then a narrower gap or none, whatever the method's usual error."], "on_the_method": {"known_error": "We have no test on bands as narrow as its electrons', whose masses depend strongly on the functional, and whose real carriers often hop as small polarons."}}, "run_times": {"this_property": ["r²SCAN single point with band energies, 5 runs (12 atoms, 96 k-points): from 10 s (bands at 69 k-points) to 47 s (bands at 320 k-points) on 16 vCPUs, summing to 2.0 min.", "BoltzTraP2, band interpolation and Boltzmann transport (12 atoms, 18 bands, 588 irreducible k-points): 10 s on 4 vCPUs (Intel Xeon).", "Together these used 32 vCPU-minutes."]}}